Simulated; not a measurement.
{"series": "Impurities in place of the oxide's cation at interface 1, in a stack of monoclinic HfO₂(001) between Ti₃AlC(001) electrodes, by the element", "what_changes": "the element", "about": "These values are gathered from the members' own records, and the series may have further members that aren't given here. A pair of members is compared in the methods that have both. The methods disagree on it if two put it in opposite orders, each by more than any stated margin, and it's otherwise too close to tell if one is within that margin. Signs are counted likewise. A percentage is null where the mean size is within the margin. Agreement between methods doesn't show that they're right.", "quantities": [{"quantity": "the formation energy at the electrode's Fermi level, with atoms from their elements, in eV", "methods_and_checks": ["Plane-wave PAW DFT, with waves that fade out about a cutoff of 510 eV and end at 561, a shifted 2×2×1 k-mesh and 0.2 eV of Gaussian smearing, extrapolated to none. The meta-GGA r²SCAN relaxed all the atoms, and so did the screened hybrid HSE06 for a defect that was put over 3.5 Å into the oxide. The other values, with the meta-GGA LAK's and the GGA PBEsol's, are single points on r²SCAN's structures. Each functional's last run had a search for lower electronic states, and a free spin unless a note says otherwise. A hybrid gives the oxide the widest gap of these, and is the least suited to the metal. Against 10 measured barriers for electrons, in stacks with stoichiometric interfaces, HSE06 was 1.34 eV off on average (42% of their size), mostly too low. That failed our check, as it did no better between like cases than predicting no change. Against 8 measured barriers for electrons, in stacks with oxidised interfaces, HSE06 was 0.80 eV off on average (25% of their size), mostly too low. That failed our check, as it did no better between like cases than predicting no change. A defect's shift of the barrier had the measured sign in 9 of 9 cases in HSE06, as a median over sites, though 7 of those medians were under 0.1 eV. No formation energy or size of a shift was checked. The cell is neutral, so any charge on the defect comes from the electrodes, whose Fermi level sets it. Every value is for this cell's 7.5 × 10¹³ defects per cm², with no correction to a lone defect. Inside the oxide that density favours smaller charges, lowers a positive defect's levels and raises a negative one's. No value has vibrations or temperature. The site lies 3.0 Å from the electrode's outer plane at interface 1, where Hf114 had six O."], "members": [{"member": "Al", "note": "In PBEsol the oxide's inner atoms hold a little charge at the Fermi level, in the tails of the electrode's states or in states of their own. With a free spin HSE06 makes a false magnet of this electrode (0.12 μB on its average atom), so its values here have no spin. In LAK and r²SCAN the spins of far atoms differ from the clean stack's, which adds noise to that energy.", "HSE06": 0.82, "LAK": 0.75, "r²SCAN": 0.85, "PBEsol": 0.97}, {"member": "La", "note": "In PBEsol the oxide's inner atoms hold a little charge at the Fermi level, in the tails of the electrode's states or in states of their own. With a free spin HSE06 makes a false magnet of this electrode (0.12 μB on its average atom), so its values here have no spin. In r²SCAN the spins of far atoms differ from the clean stack's, which adds noise to that energy.", "HSE06": -0.76, "LAK": -0.25, "r²SCAN": -0.57, "PBEsol": -0.88}, {"member": "Mg", "note": "In PBEsol the oxide's inner atoms hold a little charge at the Fermi level, in the tails of the electrode's states or in states of their own. With a free spin HSE06 makes a false magnet of this electrode (0.12 μB on its average atom), so its values here have no spin. In LAK and r²SCAN the spins of far atoms differ from the clean stack's, which adds noise to that energy.", "HSE06": 0.24, "LAK": 0.45, "r²SCAN": 0.42, "PBEsol": 0.41}, {"member": "Nb", "note": "In PBEsol the oxide's inner atoms hold a little charge at the Fermi level, in the tails of the electrode's states or in states of their own. With a free spin HSE06 makes a false magnet of this electrode (0.12 μB on its average atom), so its values here have no spin. In LAK and r²SCAN the spins of far atoms differ from the clean stack's, which adds noise to that energy.", "HSE06": 2.38, "LAK": 2.42, "r²SCAN": 2.55, "PBEsol": 2.41}, {"member": "Si", "note": "The barrier's shift is this form's, and not the defect's in general. In r²SCAN another form is as low, within 0.01 eV, and at this cell's density shifts it by +0.34 eV instead of +0.05. In PBEsol the oxide's inner atoms hold a little charge at the Fermi level, in the tails of the electrode's states or in states of their own. With a free spin HSE06 makes a false magnet of this electrode (0.12 μB on its average atom), so its values here have no spin. In LAK and r²SCAN the spins of far atoms differ from the clean stack's, which adds noise to that energy.", "HSE06": 2.92, "LAK": 2.86, "r²SCAN": 2.93, "PBEsol": 2.78}, {"member": "Ti", "note": "The barrier's shift is this form's, and not the defect's in general. In r²SCAN another form is 0.07 eV higher, and at this cell's density shifts it by +0.34 eV instead of +0.18. In PBEsol the oxide's inner atoms hold a little charge at the Fermi level, in the tails of the electrode's states or in states of their own. With a free spin HSE06 makes a false magnet of this electrode (0.12 μB on its average atom), which its values here include. In HSE06 the spins of far atoms differ from the clean stack's, which adds noise to that energy.", "HSE06": 0.44, "LAK": 0.73, "r²SCAN": 0.83, "PBEsol": 1.02}, {"member": "Y", "note": "In PBEsol the oxide's inner atoms hold a little charge at the Fermi level, in the tails of the electrode's states or in states of their own. With a free spin HSE06 makes a false magnet of this electrode (0.12 μB on its average atom), so its values here have no spin.", "HSE06": -1.39, "LAK": -1.05, "r²SCAN": -1.27, "PBEsol": -1.36}], "agreement": {"margin": 0.05, "all methods": {"on_each_member's_sign": {"agree": 7, "disagree": 0}, "on_each_pair's_order": {"agree": 20, "disagree": 0, "too_close_to_tell": 1}}, "LAK against HSE06": {"on_each_member's_sign": {"agree": 7, "disagree": 0}, "on_each_pair's_order": {"agree": 20, "disagree": 0, "too_close_to_tell": 1}, "mean_difference": 0.18, "mean_absolute_difference_as_percent_of_the_mean_size": 17.0, "mean_absolute_difference_in_changes_between_members_as_percent_of_their_mean_size": 14.1}, "r²SCAN against HSE06": {"on_each_member's_sign": {"agree": 7, "disagree": 0}, "on_each_pair's_order": {"agree": 20, "disagree": 0, "too_close_to_tell": 1}, "mean_difference": 0.156, "mean_absolute_difference_as_percent_of_the_mean_size": 12.2, "mean_absolute_difference_in_changes_between_members_as_percent_of_their_mean_size": 7.7}, "PBEsol against HSE06": {"on_each_member's_sign": {"agree": 7, "disagree": 0}, "on_each_pair's_order": {"agree": 20, "disagree": 0, "too_close_to_tell": 1}, "mean_difference": 0.1, "mean_absolute_difference_as_percent_of_the_mean_size": 13.6, "mean_absolute_difference_in_changes_between_members_as_percent_of_their_mean_size": 14.5}}}, {"quantity": "the shift of the electron barrier at the nearer interface, in eV", "methods_and_checks": ["Plane-wave PAW DFT, with waves that fade out about a cutoff of 510 eV and end at 561, a shifted 2×2×1 k-mesh and 0.2 eV of Gaussian smearing, extrapolated to none. The meta-GGA r²SCAN relaxed all the atoms, and so did the screened hybrid HSE06 for a defect that was put over 3.5 Å into the oxide. The other values, with the meta-GGA LAK's and the GGA PBEsol's, are single points on r²SCAN's structures. Each functional's last run had a search for lower electronic states, and a free spin unless a note says otherwise. A hybrid gives the oxide the widest gap of these, and is the least suited to the metal. Against 10 measured barriers for electrons, in stacks with stoichiometric interfaces, HSE06 was 1.34 eV off on average (42% of their size), mostly too low. That failed our check, as it did no better between like cases than predicting no change. Against 8 measured barriers for electrons, in stacks with oxidised interfaces, HSE06 was 0.80 eV off on average (25% of their size), mostly too low. That failed our check, as it did no better between like cases than predicting no change. A defect's shift of the barrier had the measured sign in 9 of 9 cases in HSE06, as a median over sites, though 7 of those medians were under 0.1 eV. No formation energy or size of a shift was checked. The cell is neutral, so any charge on the defect comes from the electrodes, whose Fermi level sets it. Every value is for this cell's 7.5 × 10¹³ defects per cm², with no correction to a lone defect. Inside the oxide that density favours smaller charges, lowers a positive defect's levels and raises a negative one's. No value has vibrations or temperature. The site lies 3.0 Å from the electrode's outer plane at interface 1, where Hf114 had six O."], "members": [{"member": "Al", "note": "In PBEsol the oxide's inner atoms hold a little charge at the Fermi level, in the tails of the electrode's states or in states of their own. With a free spin HSE06 makes a false magnet of this electrode (0.12 μB on its average atom), so its values here have no spin. In LAK and r²SCAN the spins of far atoms differ from the clean stack's, which adds noise to that energy.", "HSE06": 0.17, "LAK": 0.2, "r²SCAN": 0.18, "PBEsol": 0.14}, {"member": "La", "note": "In PBEsol the oxide's inner atoms hold a little charge at the Fermi level, in the tails of the electrode's states or in states of their own. With a free spin HSE06 makes a false magnet of this electrode (0.12 μB on its average atom), so its values here have no spin. In r²SCAN the spins of far atoms differ from the clean stack's, which adds noise to that energy.", "HSE06": 0.12, "LAK": 0.15, "r²SCAN": 0.14, "PBEsol": 0.12}, {"member": "Mg", "note": "In PBEsol the oxide's inner atoms hold a little charge at the Fermi level, in the tails of the electrode's states or in states of their own. With a free spin HSE06 makes a false magnet of this electrode (0.12 μB on its average atom), so its values here have no spin. In LAK and r²SCAN the spins of far atoms differ from the clean stack's, which adds noise to that energy.", "HSE06": 0.3, "LAK": 0.3, "r²SCAN": 0.29, "PBEsol": 0.25}, {"member": "Nb", "note": "In PBEsol the oxide's inner atoms hold a little charge at the Fermi level, in the tails of the electrode's states or in states of their own. With a free spin HSE06 makes a false magnet of this electrode (0.12 μB on its average atom), so its values here have no spin. In LAK and r²SCAN the spins of far atoms differ from the clean stack's, which adds noise to that energy.", "HSE06": 0.36, "LAK": 0.35, "r²SCAN": 0.33, "PBEsol": 0.28}, {"member": "Si", "note": "The barrier's shift is this form's, and not the defect's in general. In r²SCAN another form is as low, within 0.01 eV, and at this cell's density shifts it by +0.34 eV instead of +0.05. In PBEsol the oxide's inner atoms hold a little charge at the Fermi level, in the tails of the electrode's states or in states of their own. With a free spin HSE06 makes a false magnet of this electrode (0.12 μB on its average atom), so its values here have no spin. In LAK and r²SCAN the spins of far atoms differ from the clean stack's, which adds noise to that energy.", "HSE06": 0.04, "LAK": 0.05, "r²SCAN": 0.05, "PBEsol": 0.02}, {"member": "Ti", "note": "The barrier's shift is this form's, and not the defect's in general. In r²SCAN another form is 0.07 eV higher, and at this cell's density shifts it by +0.34 eV instead of +0.18. In PBEsol the oxide's inner atoms hold a little charge at the Fermi level, in the tails of the electrode's states or in states of their own. With a free spin HSE06 makes a false magnet of this electrode (0.12 μB on its average atom), which its values here include. In HSE06 the spins of far atoms differ from the clean stack's, which adds noise to that energy.", "HSE06": 0.2, "LAK": 0.2, "r²SCAN": 0.18, "PBEsol": 0.1}, {"member": "Y", "note": "In PBEsol the oxide's inner atoms hold a little charge at the Fermi level, in the tails of the electrode's states or in states of their own. With a free spin HSE06 makes a false magnet of this electrode (0.12 μB on its average atom), so its values here have no spin.", "HSE06": 0.14, "LAK": 0.16, "r²SCAN": 0.15, "PBEsol": 0.11}], "agreement": {"margin": 0.02, "all methods": {"on_each_member's_sign": {"agree": 6, "disagree": 0, "too_close_to_tell": 1}, "on_each_pair's_order": {"agree": 16, "disagree": 1, "too_close_to_tell": 4}}, "LAK against HSE06": {"on_each_member's_sign": {"agree": 7, "disagree": 0}, "on_each_pair's_order": {"agree": 19, "disagree": 0, "too_close_to_tell": 2}, "mean_difference": 0.0114, "mean_absolute_difference_as_percent_of_the_mean_size": 7.5, "mean_absolute_difference_in_changes_between_members_as_percent_of_their_mean_size": 14.5}, "r²SCAN against HSE06": {"on_each_member's_sign": {"agree": 7, "disagree": 0}, "on_each_pair's_order": {"agree": 19, "disagree": 0, "too_close_to_tell": 2}, "mean_difference": -0.00143, "mean_absolute_difference_as_percent_of_the_mean_size": 8.3, "mean_absolute_difference_in_changes_between_members_as_percent_of_their_mean_size": 16.7}, "PBEsol against HSE06": {"on_each_member's_sign": {"agree": 6, "disagree": 0, "too_close_to_tell": 1}, "on_each_pair's_order": {"agree": 16, "disagree": 1, "too_close_to_tell": 4}, "mean_difference": -0.0443, "mean_absolute_difference_as_percent_of_the_mean_size": 23.3, "mean_absolute_difference_in_changes_between_members_as_percent_of_their_mean_size": 31.9}}}]}